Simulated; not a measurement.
{"formula": "InVO4", "space_group": "Cmcm", "property": "the gap in a hybrid whose exact exchange follows the crystal's screening at every distance", "method": {"name": "a range-separated dielectric-dependent hybrid, starting from the crystal as relaxed in r²SCAN", "program": "dft", "run_in": "DD-RSH-CAM with spin–orbit coupling", "in_general": "DD-RSH-CAM (Chen et al., 2018, Phys. Rev. Materials 2, 073803) has full exact exchange at short range, and at long range a share 1/ε∞, by r²SCAN. Elements beyond Ni bring spin–orbit coupling, except beside some lanthanides. Zero-point motion is omitted. On 37 semiconductors without O or Cu, at measured cells, its mean error was 0.16 eV, and plain HSE06's 0.22. Many oxides' gaps are 0.5 to 1 eV too wide. The DFT code gives the permittivity, the screening and the levels. Our own scripts fit the range, and find the band edges, taking levels between the k-mesh's points from a like hybrid of shorter range.", "caveats": ["Where a band edge is made of d levels whose shell isn't full, DD-RSH-CAM's gap can be far too wide: by 1 to 3 eV in the monoxides from MnO to NiO (Liu et al., 2020, J. Phys.: Condens. Matter 32, 015502). In our tests it is 0.7 eV too wide in TiO₂, whose shell is empty, and in LiCoO₂, whose cobalt has no moment, it is 6.5 eV where HSE06 gives 4.2."]}, "notes": ["The DFT code calculated the crystal as relaxed in r²SCAN, with no atom moved, and made its orbitals self-consistent in the dielectric-dependent hybrid DD-RSH-CAM. Here its share of exact exchange falls from 100% at short range to 25.9% at long range, and the rest is PBE's. The share is half way down when two electrons are 0.35 Å apart.", "Where a band edge is made of d levels whose shell isn't full, DD-RSH-CAM's gap can be far too wide: by 1 to 3 eV in the monoxides from MnO to NiO (Liu et al., 2020, J. Phys.: Condens. Matter 32, 015502). In our tests it is 0.7 eV too wide in TiO₂, whose shell is empty, and in LiCoO₂, whose cobalt has no moment, it is 6.5 eV where HSE06 gives 4.2."], "structure": {"cell": {"a": 5.745, "b": 8.523, "c": 6.645}, "sites": [["In", "4a", 0, 0, 0], ["V", "4c", 0, 0.3599, 0.25], ["O", "8f", 0, 0.248, 0.0458], ["O", "8g", 0.2431, 0.9752, 0.25]], "relaxed_in": "r²SCAN", "starting_structure": "a measured one from the Crystallography Open Database"}, "values": {"band_gap_by_DD-RSH-CAM_in_eV": 6.37, "excess_of_the_least_direct_gap_over_the_band_gap_by_DD-RSH-CAM_in_eV": 0, "electronic_permittivity_by_r²SCAN": 3.86, "inverse_range_of_the_screening_in_Å⁻¹": 1.36}, "notes_on_the_results": {"notes": ["The share at long range is the inverse of the electronic permittivity, which by perturbation theory in r²SCAN is 3.86, the mean of the principal values 3.75, 3.80 and 4.04.", "The inverse range, μ = 1.36 Å⁻¹, is fitted to the screening, as calculated at 692 wavevectors in the random-phase approximation on r²SCAN's bands.", "Band gap in DD-RSH-CAM, with spin–orbit coupling: 6.37 eV, direct, at the zone-boundary point k = (0, 1, 0). Without the coupling the band gap is 6.38 eV. Here k is in the reciprocal axes of the conventional cell."]}, "run_times": {"this_calculation": ["r²SCAN DFPT permittivity and Born charges with their ground state (12 atoms, 60 k-points): 39 s on 16 vCPUs (AMD EPYC).", "RPA@r²SCAN dielectric matrix at one q-point with its ground state (12 atoms, 4 k-points, 679 empty bands, 150 eV screening cutoff): 7 s on 16 vCPUs (AMD EPYC).", "DD-RSH-CAM single point (12 atoms, 45 k-points): 38 s on 16 vCPUs (Intel Xeon).", "DD-RSH-CAM's screened stand-in single point with band energies (12 atoms, 45 k-points, bands at 5 k-points): 39 s on 16 vCPUs (AMD EPYC).", "r²SCAN+SOC single point with band energies (12 atoms, 45 k-points, with a search for the band edges over many further k-points): 67 s on 16 vCPUs (AMD EPYC).", "DD-RSH-CAM+SOC single point (12 atoms, 45 k-points): 3.9 min on 16 vCPUs (Intel Xeon).", "DD-RSH-CAM's screened stand-in+SOC single point with band energies (12 atoms, 45 k-points, bands at 1 k-point): 3.4 min on 16 vCPUs (AMD EPYC).", "Together these used 2.8 vCPU-hours."]}}